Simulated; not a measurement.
{"formula": "Hf4PdAg", "space_group": "P4/mmm", "property": "optical response and colour of a metal", "method": {"name": "r²SCAN", "program": "dft", "known_error": "In our tests on 21 metals, its reflectance near 633 nm missed the measured one by 4 percentage points in the median, but by 19 to 28 in copper, TiN and AuAl₂, and in an earlier test by 38 in VN."}, "notes": ["The spectrum is that of independent particles, without local fields or spin–orbit coupling. The free electrons' damping isn't calculated, but taken as 0.1 eV. The transitions between bands are smeared by 0.1 eV, and their lifetimes, which would smooth peaks and dips, are left out.", "A reflectance is a flat surface's at normal incidence, and the colour is that of its mirror reflection in daylight. They and ε are means over polarisations. The film is free-standing and has that mean ε, and the sunlight is AM1.5G. The sphere is far smaller than the wavelength, and a value for a range is a mean over photon energy. The dip is the lowest clear local minimum from 390 to 750 nm, and its place is only rough.", "The lowest plasmon is taken as the first energy at which ε₁ rises through zero with an ε₂ under 2, or under 5 if that zero is sharp. The strongest peak of energy loss can lie far higher. Over 8 eV ε₁ often grazes zero, so the plasmon can be many eV wide, and another zero could have counted. Its energy hasn't been tested against measurement."], "values": {"unscreened_plasma_energy_of_free_electrons_eV": 3.69, "least_unscreened_plasma_energy_over_polarisations_eV": 2.81, "polarisation_of_plasmon_and_onset": "across c", "lowest_plasmon_eV": 13.26, "interband_onset_eV": null, "reflectance_percent": {"450 nm": 52, "550 nm": 57, "633 nm": 52, "650 nm": 52}, "permittivity_at_633_nm": {"ε1": 4.7, "ε2": 21}, "dip_in_reflectance": {"wavelength_nm": 610, "reflectance_percent": 51}, "interband_ε2": {"0.5 eV": 44, "0.75 eV": 37, "1 eV": 39, "1.25 eV": 29, "1.5 eV": 25, "2 eV": 21, "3 eV": 17, "5 eV": 8.9}, "colour_CIELAB": {"L*": 79, "a*": -6, "b*": 3, "C*": 7}, "sunlight_absorbed_by_an_opaque_piece_percent": 43, "daylight_through_a_10_nm_film_percent": 18, "width_of_hyperbolic_range_eV": 0.0, "absorption_of_a_small_sphere_in_water_um2_per_um3": {"400 to 700 nm": 13, "700 to 1350 nm": 4.8}, "mean_interband_ε2_from_800_to_2500_nm": 34}, "structure": {"cell": {"a": 3.228, "c": 11.436}, "sites": [["Hf", "2g", 0, 0, 0.3299], ["Hf", "2h", 0.5, 0.5, 0.1531], ["Pd", "1a", 0, 0, 0], ["Ag", "1d", 0.5, 0.5, 0.5]], "relaxed_in": "r²SCAN", "starting_structure": "a calculated one from the Materials Project"}, "ground_state": {"method": "r²SCAN", "program": "dft", "energy_above_hull_meV_per_atom": 2, "magnetic_order": "none"}, "notes_on_the_results": {"notes": ["The free electrons' plasma energy is 3.69 eV (4.1 across c and 2.8 along c). The plasmon is given for light polarised across c, where the crystal conducts best. That polarisation's ε₁ first rises through zero at 0.66 eV, but with an ε₂ of 26 that is too damped to count as a plasmon. The lowest zero that is sharp, or has little loss, is the plasmon at 13.26 eV.", "Up to 8 eV, the mean ε₂ of the transitions between bands has local peaks of 46 at 0.6 eV, 27 at 2.2 eV and 9.3 at 5.1 eV. For light polarised across c, the ε₂ of the transitions between bands is already over 1 at 0.3 eV, the lowest energy that is looked at, so no onset is given. A clear window, in which it stays under 1 just above the plasmon, is looked for only where the plasmon lies under 5 eV.", "Between 0.5 and 5 eV, a small sphere of it in water absorbs with its most prominent peak at 4.28 eV, where its cross-section for each volume is 62 μm² per μm³ and ε is −1.7 + 6.8i for the polarisation that absorbs most. The sphere's plasmon needs ε₁ near −3.5 and a small ε₂.", "From 0.66 eV to 1.44 eV, ε₁ is negative for one polarisation and positive for another, and that is the widest of several such stretches. But to count as hyperbolic it has to be larger in size than ε₂ in both, and no such range is 0.05 eV wide. Within that stretch it comes nearest at 1.02 eV, where ε is 13 + 38i across c and −14 + 42i along c."]}, "run_times": {"this_property": ["r²SCAN single point with independent-particle optics (6 atoms, 484 k-points, 242-point k-mesh for the optics, 132 bands, k·p interpolation between the k-points): 1.9 min on 4 vCPUs (AMD EPYC)."]}}